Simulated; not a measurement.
{"defect": "interstitial Zn", "place": "1.6 Å into the amorphous Al₂O₃ from interface 1, amorphous In₃GaZn₂O₈ under amorphous Al₂O₃", "stack": "amorphous Al₂O₃ on amorphous In₃GaZn₂O₈", "series": ["interstitial Zn in a stack of amorphous Al₂O₃ on amorphous In₃GaZn₂O₈, by its depth at interface 1, amorphous In₃GaZn₂O₈ under amorphous Al₂O₃"], "model": "The clean cell has 270 atoms and is 11.0 × 11.0 Å in the plane. It repeats 15 Å of amorphous In₃GaZn₂O₈ and 12 Å of amorphous Al₂O₃, with no vacuum. The periodic stack has 15 Å of amorphous In₃GaZn₂O₈ and 12 Å of amorphous Al₂O₃, with two abrupt interfaces and no hydrogen. Both glasses were melted and quenched together, with walls to keep their cations from mixing, on the learned potential NEP89, and then annealed on the learned potential PET-MAD, while a restraint kept the layers from polarising along the normal. This one was chosen from 8 that r²SCAN relaxed, by their energies, gaps, built-in fields and odd coordinations. It was quenched as InGaZnO₄, and In then replaced half of the Ga, evenly in depth and on the sites with more neighbours. r²SCAN aged it by keeping whichever of 882 local disturbances lowered it, and relaxed its atoms and its period at a fixed area. The glass rearranged on that replacement, with atoms moving by up to 2.1 Å, so a site may have other neighbours than in the InGaZnO₄ stack. It is one model of many possible local structures.", "method": "Plane-wave PAW DFT in our DFT code, with waves that fade out about a cutoff of 510 eV and end at 561, the one k-point (¼, ¼, ¼) and 0.01 eV of Gaussian smearing. The meta-GGA r²SCAN and the screened hybrid HSE06 each relaxed all the atoms, at a fixed lattice. The learned potential PET-MAD, which knows no charge, relaxed 114 starts near this site and proposed 32 forms. Rough neutral single points, and then the relaxed states' orbitals, suggested which charges could be stable with the Fermi level between about -0.2 and 3.9 eV on HSE06's scale below. No charge past ±4 was tried, nor past ±2 in a cell that differs from the clean one only by an O atom or an added H. r²SCAN relaxed the likeliest forms, and some that were built by rule, with the charge +2, +1 or 0. In each charge that it held, it also relaxed any new form among the lowest two that another learned potential found from those forms and 32 or more distortions. That search had two rounds, whose starts and forms are counted together, repeats included. The second had more and other distortions, and handed up to twice as many forms to r²SCAN. HSE06 relaxed the lowest of them and further starts, with the charge +2 or +1. Each charge's lowest state was then solved again, in every functional, with a free spin and a search for lower electronic states. A charge counts only if it stays at the defect. Its periodic images are removed by this study's own solution of Komsa and Pasquarello's model, with a Gaussian charge and a fitted dipole between layers of calculated permittivity, lined up at the far atoms. As a check, HSE06 relaxed each state again in a cell of twice the area, without that search. A layer's band edges are calculated apart, in the same functional on a k-mesh, and lined up by the potential at its inner atoms. They are the bulk material's, and lack a thin layer's confinement, though a monolayer's are those of the lone sheet. A crystal's have r²SCAN's shift from spin–orbit coupling, which nothing else has, and a glass's lie in the tails of its bands. No energy has vibrations or temperature.", "known_errors": "Against 10 measured levels of dangling bonds at Si and SiC under SiO₂, HSE06 was 0.58 eV off on average (28% of the gap). That failed our check, as it did no better between like cases than predicting no change. On Si its +1/0 levels were on average 0.31 eV too low (28%), and its 0/−1 levels 0.13 eV too high (12%). On SiC those of a C adatom over a second-layer C, which may not be the measured centre, were 2.01 eV too high (62%). Against 46 measured levels of main-group defects in bulk crystals, placed in the middle of such stacks' channels, HSE06 gave a value for 43, and was 0.13 eV off on average (7% of the gap). That missed our marks, but beat predicting no change between like cases. Against 24 measured levels of transition metals placed likewise, HSE06 was 0.18 eV off on average (13% of the gap). That passed our check. Against 9 measured levels in insulators, which are less surely assigned, HSE06 gave a value for 7, and was 0.54 eV off on average (8% of the insulator's calculated gap), mostly too low. That missed our marks, but beat predicting no change between like cases. Against 36 measured valence offsets at insulators, HSE06 was 0.73 eV off on average (36% of their size), mostly too low. That missed our marks, but beat predicting no change between like cases. HSE06's isotropic hyperfine couplings were a median of 22% from 9 measured ones. That missed our marks, but beat predicting no change between like cases. A 4×4 k-mesh moved r²SCAN's formation energies of seven defects by up to 0.03 eV (about 1%) in a stack on Si that is 12 Å wide, and a Si vacancy's by 0.18 eV (about 5%) in one of 11 Å. The search for forms had one round unless the method says two, and it can miss a lower one, above all in a glass. After one round, a harder search put some charge over 0.1 eV lower in r²SCAN in 18 of 70 random defects, by 0.55 eV on average (19% of those formation energies) and up to 1.3. After two, a third round did so in 8 of 50 others, by 0.47 eV on average (23% of those formation energies) and up to 1.0. A state with fewer than two unpaired electrons had our DFT code's light search for lower electronic states, and its standard one lowered none of 180 such states. In 139 defects, VASP's r²SCAN levels on the same structures differed by 0.02 eV on average (0.8% of the first layer's HSE06 gap).", "notes": ["In HSE06 these atoms have left their sites in the clean stack, by up to 1.9 Å: in charge +2, In25. The energies and levels of such a charge include that rearrangement.", "A cell of twice the area moves HSE06's energy of charge +2 by +0.23 eV, so the values aren't converged to better than that.", "None of the other charges that were tried gave HSE06 a deep level in that range. This cell can't show a shallow level.", "The defect may have further levels in its own layer's wider gap, since a charge whose orbital lies in the bands of amorphous In₃GaZn₂O₈ can't be kept on it here.", "In HSE06 the valence band of amorphous Al₂O₃ reaches into the gap of amorphous In₃GaZn₂O₈, to 0.10 eV, so a level or a Fermi level under that lies in that band."], "conventions": "Edges, levels and orbitals count from each functional's own valence edge of amorphous In₃GaZn₂O₈, where that layer comes nearest to the defect. A formation energy has the Fermi level there, and exchanges atoms with hcp Zn. A solid element has its r²SCAN structure, a dense k-mesh, and no spin unless it's Cr, Mn, Fe, Co or Ni. A hybrid's energy for a metal is a doubtful zero, as the program often warned there of an unstable state, and its search lowered Co and Ni by 0.1 to 0.3 eV an atom. Atoms keep their numbers in the clean stack. The near atoms' places count from the defect's centre, with z across the layers. Each is at its periodic image nearest that, so a bond may cross the cell's edge. An IAO charge is an atom's charge in our DFT code's intrinsic atomic orbitals.", "band_edges_eV": {"HSE06": {"amorphous In₃GaZn₂O₈": {"valence": 0.0, "conduction": 2.26}, "amorphous Al₂O₃": {"valence": 0.1, "conduction": 5.53}}, "HISS": {"amorphous In₃GaZn₂O₈": {"valence": 0.0, "conduction": 3.19}, "amorphous Al₂O₃": {"valence": 0.01, "conduction": 6.51}}, "TASK": {"amorphous In₃GaZn₂O₈": {"valence": 0.0, "conduction": 2.07}, "amorphous Al₂O₃": {"valence": -0.02, "conduction": 6.09}}, "r²SCAN": {"amorphous In₃GaZn₂O₈": {"valence": 0.0, "conduction": 1.18}, "amorphous Al₂O₃": {"valence": 0.08, "conduction": 4.45}}}, "lowest held charges as the Fermi level rises through the gap of amorphous In₃GaZn₂O₈": {"HSE06": ["+2"], "HISS": ["+2"], "TASK": ["+2"], "r²SCAN": ["+2"]}, "charge_states": [{"charge": "+2", "formation_energy_eV": {"HSE06": -4.15, "HISS": -5.34, "r²SCAN": -2.53}, "in_HSE06": {"net_spin_moment_mu_B": 0, "atoms": [{"atom": "Zn271", "bonds_angstrom": {"O229": 1.904, "O106": 1.976, "O122": 1.991, "O205": 2.055}, "bond_angles_degrees": [79.0, 92.5, 102.2, 110.9, 114.7, 140.7], "iao_charge": 1.55}, {"atom": "In25", "bonds_angstrom": {"O117": 2.021, "O264": 2.143, "O225": 2.167, "O106": 2.191, "O70": 2.243}, "iao_charge": 1.21, "iao_charge_in_the_clean_stack": 1.31}, {"atom": "O122", "bonds_angstrom": {"Al178": 1.757, "Al183": 1.78, "Zn271": 1.991}, "bond_angles_degrees": [88.6, 111.6, 113.2], "iao_charge": -1.02, "iao_charge_in_the_clean_stack": -0.89}, {"atom": "O229", "bonds_angstrom": {"Al171": 1.761, "Zn271": 1.904, "Al172": 1.908}, "bond_angles_degrees": [92.4, 98.9, 144.6], "iao_charge": -1.01, "iao_charge_in_the_clean_stack": -0.86}, {"atom": "In36", "bonds_angstrom": {"O75": 2.065, "O245": 2.081, "O206": 2.116, "O224": 2.184, "O261": 2.268}, "iao_charge": 1.14, "iao_charge_in_the_clean_stack": 1.15}, {"atom": "O70", "bonds_angstrom": {"Zn43": 2.128, "In31": 2.202, "In39": 2.219, "In25": 2.243}, "bond_angles_degrees": [94.0, 95.8, 108.9, 111.2, 117.6, 123.1], "iao_charge": -0.91, "iao_charge_in_the_clean_stack": -0.93}, {"atom": "Zn44", "bonds_angstrom": {"O138": 1.899, "O193": 1.901, "O74": 2.052, "O104": 2.206}, "bond_angles_degrees": [87.2, 90.2, 90.3, 104.3, 111.4, 154.1], "iao_charge": 1.51, "iao_charge_in_the_clean_stack": 1.52}, {"atom": "O264", "bonds_angstrom": {"Al178": 1.8, "In25": 2.143, "In14": 2.216}, "bond_angles_degrees": [103.0, 109.5, 120.0], "iao_charge": -0.88, "iao_charge_in_the_clean_stack": -1.0}], "new_bonds_angstrom": {"In25–O70": 2.24, "In25–O264": 2.14, "In31–O218": 2.47, "Zn44–O104": 2.21, "O106–Zn271": 1.98, "O122–Zn271": 1.99, "O205–Zn271": 2.05, "O229–Zn271": 1.9}, "broken_bonds_angstrom": {"In25–O122": 3.35, "In25–O229": 4.34, "In36–O70": 3.35, "Zn44–O264": 2.51, "O82–Al176": 2.44, "Al165–O222": 2.61, "Al171–O205": 2.71, "Al176–O228": 2.55}, "largest_move_of_a_host_atom_angstrom": {"within 5 Å": 1.89, "beyond": 0.4}, "included_correction_for_periodic_images_eV": 0.1, "near_atoms_angstrom": {"Zn271": [0.0, 0.0, 0.0], "O229": [1.74, 0.29, 0.72], "O106": [-1.02, 0.26, -1.67], "O122": [-0.81, -1.67, 0.73], "O205": [-0.92, 0.71, 1.69], "Al183": [-0.87, -0.89, 2.32], "Al171": [1.49, 1.9, 1.39], "O134": [0.66, 2.44, -1.39], "In25": [-0.33, -1.6, -2.59], "Al178": [-2.41, -1.99, 0.1], "Al179": [-1.18, 2.12, -2.04], "O210": [0.18, 3.04, 1.16], "Al154": [-1.41, 2.37, 1.9], "O117": [1.37, -0.6, -3.0], "O101": [-3.43, -0.53, -0.22], "O220": [0.6, -1.17, 3.24], "Ga11": [-2.94, -0.01, -1.94], "O264": [-2.02, -2.47, -1.59], "Al172": [3.56, 0.66, 0.3], "O225": [0.66, -3.29, -1.66], "In31": [0.64, 0.81, -4.53], "O70": [-0.71, -0.92, -4.69], "O193": [-3.38, -0.86, -3.47], "In14": [-1.58, -4.64, -1.66], "Zn44": [-3.23, -2.73, -3.78], "Zn43": [-2.68, -0.31, -5.19], "O138": [-2.51, -4.46, -3.48], "In39": [0.59, -2.08, -6.06], "O206": [0.64, 1.68, -6.54], "O104": [-2.73, -2.89, -5.93], "O74": [-5.05, -3.56, -4.24], "O245": [-2.71, -0.31, -7.15], "In36": [-1.0, 0.81, -7.55], "O261": [-0.37, -1.36, -7.73], "O224": [-1.91, 2.79, -7.33], "O75": [-0.56, 0.94, -9.56]}}, "change of HSE06's formation energy in a cell of twice the area, eV": 0.23, "higher_forms_without_the_electronic_search": {"r²SCAN": [{"eV_higher": 0.22, "net_spin_moment_mu_B": 0, "new_bonds_angstrom": {"In25–O264": 2.13, "Zn44–O104": 2.18, "O106–Zn271": 2.01, "Al171–O239": 2.03, "O205–Zn271": 1.96, "O229–Zn271": 1.91}, "broken_bonds_angstrom": {"In25–O229": 3.8, "Zn44–O264": 2.48, "O82–Al176": 2.72, "Al165–O222": 2.54, "Al171–O205": 3.14, "Al176–O228": 2.91}}, {"eV_higher": 0.46, "net_spin_moment_mu_B": 0, "new_bonds_angstrom": {"In25–O70": 2.32, "In25–O264": 2.13, "Zn44–O104": 2.21, "O122–Zn271": 1.92, "O133–Zn271": 2.05, "O229–Zn271": 1.84}, "broken_bonds_angstrom": {"In25–O122": 3.26, "In25–O229": 4.38, "In36–O70": 3.31, "Zn44–O264": 2.52}}, {"eV_higher": 0.7, "net_spin_moment_mu_B": 0, "new_bonds_angstrom": {"O101–Zn271": 2.12, "O106–Zn271": 1.9, "O122–Zn271": 2.19, "O205–Zn271": 1.89, "O215–Zn271": 2.11}, "broken_bonds_angstrom": {"Al171–O205": 2.4}}, {"eV_higher": 0.93, "net_spin_moment_mu_B": 0, "new_bonds_angstrom": {"Ga11–O264": 2.07, "In25–O70": 2.18, "In25–O264": 2.06, "Zn44–O104": 2.19, "O106–Zn271": 1.93, "O117–Zn271": 2.03, "O134–Zn271": 2.08, "Al170–O222": 2.29, "Al178–O199": 1.79, "Al183–O229": 1.86, "O229–Zn271": 1.96}, "broken_bonds_angstrom": {"In25–O122": 3.44, "In25–O229": 4.36, "In36–O70": 3.27, "O97–Al187": 2.39, "O134–Al179": 2.82, "Al165–O222": 2.7, "Al178–O264": 3.06, "Al183–O199": 3.14}}]}}], "charges_tried_and_not_held": {"HSE06": {"+1": "an electron lay in the stack's own empty states, wholly or in part"}, "r²SCAN": {"+1": "an electron lay in the stack's own empty states, wholly or in part", "0": "an electron lay in the stack's own empty states, wholly or in part"}}, "agreement_of_the_functionals": {"formation_energies_of_one_sign": "1 of 1"}, "run_times": ["r²SCAN relaxation in our DFT code (270 atoms): 64 s on 16 vCPUs (AMD EPYC).", "search of the defect's forms with the learned potential PET-MAD, 2 runs (271 atoms): 427 to 754 s each on 16 vCPUs (AMD EPYC).", "r²SCAN single point with a search for lower states in our DFT code (270 atoms): 129 s on 16 vCPUs (AMD EPYC).", "r²SCAN rough single points on the proposed forms in our DFT code, 8 runs (271 atoms): 130 to 269 s each on 16 vCPUs (AMD EPYC 9755, Intel Xeon 6975P-C).", "r²SCAN relaxation in our DFT code, 12 runs (270 to 271 atoms): 13 to 29 s each on one H100.", "relaxations with a learned potential, and not DFT, 2 runs (271 atoms): 13 to 23 s each on one shared H100.", "r²SCAN single point with a search for lower states in our DFT code (271 atoms): 15 s on one H100.", "HSE06 relaxation in our DFT code, 2 runs (270 to 540 atoms): 25 to 32 s each on one H200.", "HSE06 single point with a search for lower states in our DFT code (270 atoms): 598 s on 32 vCPUs (AMD EPYC).", "HSE06 relaxation in our DFT code, 3 runs (271 to 541 atoms): 23 to 46 s each on one H100.", "HSE06 single point with a search for lower states in our DFT code (271 atoms): 37 s on one H100.", "HISS single point with a search for lower states in our DFT code (271 atoms): 54 s on one H100.", "HISS single point with a search for lower states in our DFT code (270 atoms): 909 s on 32 vCPUs (Intel Xeon).", "TASK single point with a search for lower states in our DFT code (271 atoms): 13 s on one H100.", "TASK single point with a search for lower states in our DFT code (270 atoms): 136 s on 16 vCPUs (AMD EPYC)."]}